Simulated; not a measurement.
{"step": "Ti(NH2)F* → TiF* + NH2*", "face": "TiN(100)", "about": "Part of a network of reactions for the thermal atomic layer deposition of TiN on itself. The slab was cut from the crystal at rev-vdW-DF2's lattice (a = 4.230 Å), and is 6.4 Å thick, with its lowest 50% of atoms held and N and Ti outermost. In rev-vdW-DF2 it had the lowest surface energy of 6 endings with the film's own formula, of 6 low-index faces that aren't polar, each in its smallest cell. In rev-vdW-DF2's tests of this slab with Cl, CO and an adatom, a finer k-mesh than the energies' moved an energy of adsorption by up to 0.03 eV (1.4%), a wider cell (where the site was the same) by 0.010 eV (0.5%), and more held layers by 0.12 eV (6.2%), where the percentages are of those energies' mean size. Its low work function can bring the program's warning of density in the vacuum, but 7.5 Å more vacuum moved the energies of NH₃, NH₂ and Br by under 0.001 eV (0.1% of their binding). Vibrations are taken on a rigid slab, so by the reduced mass the stretch of a bond to one of its N, other than H's, can be a quarter or more too low.", "method": "Plane-wave PAW DFT in our DFT code. rev-vdW-DF2 made the structures and vibrations, from starts that learned potentials proposed, and r²SCAN+rVV10, optB88-vdW and RPBE are single points on those structures. optB88-vdW is close kin to rev-vdW-DF2, so their agreement shows little, and RPBE has no dispersion, so it binds large fragments too weakly. A star marks what is adsorbed. Each fragment is alone in its cell on a clean face, where a film that grows is crowded and rough. Energies are electronic, with no zero-point energy unless they say so. The slab is Ti48N48, with its lowest 48 atoms held, in a cell of 1.07 nm² by 22.5 Å, with a dipole correction. Its k-mesh is 2×2 shifted for structures and 3×3 for energies, which are extrapolated from a Gaussian smearing of 0.2 eV. Each energy had a search for lower electronic states. rev-vdW-DF2's also tested for a magnet, and the other methods have spin only where it found one. Wavenumbers are with the slab held still, so by the reduced mass the stretch of a bond to one of its atoms is too low, by up to about half where that atom is much the lighter. Reactants and products are each at their lowest found, and apart, from runs that aren't among those timed here. Atoms count as bonded within 1.22 times the sum of their covalent radii plus 0.1 Å, and hollows of different stacking aren't told apart.", "search": "The learned potential PET-MAD began 18 scans and 40 guesses with the bonds half made, and refined the lowest, which it also tried at 24 other places. Another learned potential climbed from 32 copies of the lowest tops. DFT tried 4 of the lowest paths, and a lower one may exist. Moves between sites and conformers are taken to be faster than the step. One calculator jumped between all these structures, which is the likely cause of any warning on its trajectory's energy.", "known_errors": ["Against 15 barriers of small molecules on Ru, Rh, Ir and NiAl, derived from measurements (three are those of functionals that match molecular beams, one of them RPBE), the mean absolute error was 0.41 eV (46% of the mean size) in rev-vdW-DF2, 0.50 (55%) in r²SCAN+rVV10, 0.35 (39%) in optB88-vdW and 0.16 (18%) in RPBE. On average rev-vdW-DF2 put the 7 from the gas 0.56 eV (77%) too low, the 5 splittings on the surface 0.29 eV (31%) too low and the 3 recombinations 0.28 eV (22%) too high. In rev-vdW-DF2, 29 differences between them of over 0.2 eV (0.87 on average) were 58% off, and 86% had the right sign. So rev-vdW-DF2 missed our pass mark (0.2 eV and 25%, with differences under 50% off and 85% right in sign). RPBE met it. Trends between faces are barely tested. No measured case had a halogen, a precursor or a large ligand, or was on Mo or a silicide.", "In all 26 whole reactions that were checked against tabulated enthalpies (of metal halides, carbonyls and RuO₄), all four methods put the way from the gaseous precursor to the film too far uphill, by a mean 1.6 to 1.9 eV a molecule (47% to 57% of the mean size). Their spread doesn't show this error, and how it's shared among the steps is unknown.", "A random 162 steps were searched again on PET-MAD alone, about three times as hard and from another seed. In rev-vdW-DF2 its top was over 0.1 eV lower (about 14% of a typical barrier) in 24, and that much higher in 11. Only 10 of the lower ones were converged saddles that lead to the products, and those were at most 0.5 eV lower.", "As a test of the program alone, VASP made r²SCAN+rVV10 single points on the same structures for 1099 steps of smaller fragments without spin. Its barriers differed from our DFT code's by a mean 0.004 eV (0.6% of their mean size), and by at most 0.03."], "outcome": "The top is a saddle that was converged on DFT's forces, with a negative curvature along its mode. DFT relaxations from its two sides gave the structures before and after it. Those could stop at 0.05 eV/Å, so either may be a shelf and no true minimum. The saddle's mode hardly changes the reacting Ti–N distance, so it's mainly another motion, such as a turn, a slide or an approach to the slab.", "top_above_the_reactants_eV": {"rev-vdW-DF2": 1.9, "r²SCAN+rVV10": 2.03, "optB88-vdW": 1.89, "RPBE": 1.64, "range": "0.39 eV, 21% of their mean size (0.14 eV without RPBE)"}, "reaction_energy_eV": {"rev-vdW-DF2": 1.92, "r²SCAN+rVV10": 2.06, "optB88-vdW": 1.91, "RPBE": 1.61, "range": "0.45 eV, 24% of their mean size (0.15 eV without RPBE)", "signs": "agree"}, "rates": {"about": "By transition-state theory, at kT/h over the highest in free energy of the top and the two sides, with no tunnelling, diffusion or count of equivalent paths. Where two fragments meet, a constant is per site, and is to be multiplied by both coverages. The adsorbate's atoms vibrate harmonically on a rigid slab, with imaginary modes and those under 50 cm⁻¹ raised to that, which understates the entropy of what is loosely bound.", "°C": [200, 300, 400], "forward": {"rev-vdW-DF2_zero_point_change_to_the_top_eV": -0.04, "rev-vdW-DF2_prefactor_over_the_top_at_300_°C_per_s": "2.8e+13", "log10_rate_constant_per_s": {"rev-vdW-DF2": [-6.5, -2.9, -0.5], "r²SCAN+rVV10": [-7.9, -4.1, -1.4], "optB88-vdW": [-6.3, -2.8, -0.4], "RPBE": [-3.7, -0.7, 1.5], "range": [4.2, 3.4, 2.9], "range_without_RPBE": [1.6, 1.3, 1.0]}}, "backward": {"rev-vdW-DF2_zero_point_change_to_the_top_eV": -0.01, "rev-vdW-DF2_prefactor_over_the_top_at_300_°C_per_s": "2.8e+12", "log10_rate_constant_per_s": {"rev-vdW-DF2": [12.6, 12.6, 12.6], "r²SCAN+rVV10": [12.8, 12.7, 12.7], "optB88-vdW": [12.7, 12.7, 12.6], "RPBE": [12.2, 12.2, 12.3], "range": [0.6, 0.5, 0.4], "range_without_RPBE": [0.2, 0.1, 0.1]}}}, "in_rev-vdW-DF2": {"apart": {"Ti(NH2)F*": "Ti to 1 N and 4 Ti; F to 1 Ti; N to 1 Ti", "TiF*": "Ti to 2 N and 2 Ti", "NH2*": "N to 1 Ti"}, "along_the_path": {"before": {"eV_against_the_top_on_the_structures_mesh": -1.94, "parting_Ti1–N3_Å": 2.03, "bonded": "Ti to 1 N and 4 Ti; F to 1 Ti; N to 1 Ti"}, "top": {"eV_against_the_top_on_the_structures_mesh": 0.0, "parting_Ti1–N3_Å": 3.44, "bonded": "Ti to 2 N and 2 Ti; N to 1 Ti"}, "after": {"eV_against_the_top_on_the_structures_mesh": -0.01, "parting_Ti1–N3_Å": 3.49, "bonded": "Ti to 2 N and 2 Ti; N to 1 Ti"}}, "at_the_top": {"bonds_to_the_slab_Å": {"Ti1–N(s)": [2.04, 2.07], "Ti1–Ti(s)": [2.49, 2.5], "N3–Ti(s)": [1.95]}, "own_bonds_Å": {"Ti1–F2": 1.83, "N3–H4": 1.02, "N3–H5": 1.02}, "bader_charge_e": 0.09, "bader_charges_e": {"Ti1": 1.31, "F2": -0.72, "N3": -1.19, "H4": 0.35, "H5": 0.33}, "work_function_eV": {"clean": 3.17, "with_it": 4.05}, "d_band_centre_of_the_bonded_atoms_when_clean_eV": 0.79, "largest_move_of_a_slab_atom_Å": 0.39, "wavenumbers_cm-1": "145i 63 68 138 186 213 247 257 431 514 532 647 1498 3383 3472", "structure_Å": "Ti1 0.00 0.00 1.63; F2 -0.05 0.14 3.46; N3 0.33 3.38 2.18; H4 -0.04 2.69 2.84; H5 0.64 4.19 2.71; Ti(s) -1.46 0.90 -0.17; Ti(s) 1.43 -1.01 -0.16; N(s) 0.78 1.12 0.12; N(s) -0.80 -1.22 0.17; Ti(s) 0.38 3.31 0.23"}}, "run_times": ["a search for a fragment's poses with the learned potential PET-MAD (101 atoms): 366 s on 16 vCPUs (Intel Xeon).", "a search for a step's saddles with the learned potential PET-MAD (101 atoms): 1,044 s on 16 vCPUs (Intel Xeon).", "rev-vdW-DF2 search for a saddle and its ends in our DFT code, with the learned potential PET-MAD choosing the steps, 2 runs (101 atoms): 754 to 2,206 s each on 16 vCPUs (AMD EPYC, Intel Xeon).", "rev-vdW-DF2 relaxation of a slab in our DFT code (96 atoms): 72 s on 16 vCPUs (Intel Xeon).", "rev-vdW-DF2 single point on a slab in our DFT code, with a search for lower electronic states, 3 runs (96 to 101 atoms): 50 to 527 s each on 16 vCPUs (AMD EPYC, Intel Xeon).", "r²SCAN+rVV10 single point on a slab in our DFT code, with a search for lower electronic states, 2 runs (96 to 101 atoms): 131 to 264 s each on 16 vCPUs (AMD EPYC, Intel Xeon).", "optB88-vdW single point on a slab in our DFT code, with a search for lower electronic states, 2 runs (96 to 101 atoms): 95 to 105 s each on 16 vCPUs (Intel Xeon).", "RPBE single point on a slab in our DFT code, with a search for lower electronic states, 2 runs (96 to 101 atoms): 47 to 55 s each on 16 vCPUs (Intel Xeon).", "searches for saddles and their ends with a learned potential, and not DFT (101 atoms): 14 s on one shared H100.", "rev-vdW-DF2 force constants of an adsorbate by finite differences in our DFT code (101 atoms): 1,244 s on 16 vCPUs (Intel Xeon)."]}